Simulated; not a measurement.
{"formula": "CaTi(SO4)3", "space_group": "R3c", "property": "large polarons", "method": {"name": "r²SCAN, by Fröhlich's model and Feynman's solution of it, from the band masses, the Born charges and the vibrations at Γ", "program": "dft", "known_error": "In our tests on six simple semiconductors and halides, the electrons' coupling lay within 20% of the value that follows from measurements in five (listed by Devreese, arXiv:cond-mat/0004497) and was half of it in CuCl (whose measured phonon we took from memory), and holes, edges of d or f bands and compounds of Pb, Bi or Po weren't tested."}, "notes": ["Masses are in electron masses, at the polar phonons' energy from each band edge, and α is the Fröhlich coupling. The model leaves out short-range forces, which can trap a carrier whatever its α.", "The remaining notes are on the crystal's structure and ground state.", "The gap in r²SCAN is typically 20 to 30% too narrow, by our tests."], "caution": "Some of these results are doubtful; see the notes after them.", "structure": {"cell": {"a": 8.645, "c": 23.01}, "sites": [["Ca", "6a", 0, 0, -0.0001], ["Ti", "6a", 0, 0, 0.2135], ["S", "18b", 0.0842, 0.3671, 0.282], ["O", "18b", 0.0292, 0.207, 0.5674], ["O", "18b", 0.0299, 0.2696, 0.9712], ["O", "18b", 0.1026, 0.21, 0.2629], ["O", "18b", 0.2201, 0.4518, 0.3302]], "relaxed_in": "r²SCAN", "starting_structure": "a calculated one from the Materials Project"}, "values": {"electron_frohlich_coupling": 9.3, "electron_polaron_binding_meV": null, "electron_polaron_mass_m_e": null, "hole_frohlich_coupling": 10.2, "hole_polaron_binding_meV": null, "hole_polaron_mass_m_e": null, "mean_longitudinal_polar_phonon_meV": 79}, "ground_state": {"method": "r²SCAN", "program": "dft", "energy_above_hull_meV_per_atom": 0, "magnetic_order": "none"}, "notes_on_the_results": {"notes": ["ε∞ is 2.95 and ε₀ is 12.7, and 1/ε∞ − 1/ε₀, as a mean over directions, is 0.260. The longitudinal polar modes that screen most lie between 53 and 163 meV. One mean stands for them only roughly.", "Electrons, at Γ: the conductivity mass is 6.0, and α uses ⟨√m⟩² = 7.1, over 2 bands. Summed over the polar modes, α is 9.30, and with a mean phonon of 79 meV the length √(ħ/2mω) is 2.6 Å. The polaron is bound by 957 meV, and its mass is 500. The bands' mixing, which is left out, would make the polaron heavier. By direction and band, the masses run from about 4.2 to 22 or more, so one mass stands for them only roughly. The polaron's binding and mass count as no value, since so strongly coupled a carrier may well trap itself and hop, which a large polaron's model doesn't describe.", "Holes, at Γ: the conductivity mass is 7.4, and α uses ⟨√m⟩² = 8.4, over 2 bands. Summed over the polar modes, α is 10.17, and with a mean phonon of 79 meV the length √(ħ/2mω) is 2.4 Å. The polaron is bound by 1100 meV, and its mass is 1800. With the band's anisotropy, the coupling is taken to add to the polaron's mass as α = 11.68 would in a round band. The bands' mixing, which is left out, would make the polaron heavier. By direction and band, the masses run from about 3.6 to 14 or more, so one mass stands for them only roughly. The polaron's binding and mass count as no value, since so strongly coupled a carrier may well trap itself and hop, which a large polaron's model doesn't describe."]}, "run_times": {"this_property": ["r²SCAN DFPT Γ-point phonons, permittivity and Born charges with their ground state (34 atoms, 50 k-points, further k-points of its own for the field's response): 2.8 min on 16 vCPUs (AMD EPYC).", "r²SCAN single point with band energies (34 atoms, 25 k-points, bands at 56 k-points): 30 s on 16 vCPUs (AMD EPYC).", "Together these used 52 vCPU-minutes."]}}